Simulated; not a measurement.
{"formula": "Cu2TcI6", "space_group": "R-3", "property": "magnetic ground state among collinear orders", "method": {"name": "r²SCAN+rVV10", "program": "dft", "known_error": "On insulators without a U in our tests, it told rightly whether a magnet has a net moment or is an antiferromagnet in 124 of 135, missed measured ordered moments by 0.4 μB on average, and gave an order to 9 of 22 that really have none. Its competing phases and elements may have used any of our builds. Put on one zero, their energies agreed within 0.13 meV per atom in nine of ten, but about one magnetic run in fifty ended in another state."}, "notes": ["The moments are spins alone, and a site's is that within a sphere whose radius is about 0.4 of its atom's shortest bond. That holds only a third to three quarters of a 4d or 5d ion's spin.", "The values with spin–orbit coupling rest on a further run, with no atom moved and the spins started along c. All the others leave it out.", "r²SCAN binds monovalent Cu in halides too weakly against divalent Cu and the metal, by 0.3 to 0.5 eV for each Cu atom in our tests against measurement. So it makes the real CuCl, CuBr and CuI unstable, and halides with less Cu too stable.", "The ground state's band edges weren't searched for again with spin–orbit coupling, so its gap with that may be too wide. The ground state's two gaps alone don't show whether spin–orbit coupling has inverted the bands.", "Without a U, the gap in r²SCAN+rVV10 of a compound with moments on an open d shell can be several times too narrow.", "With spin–orbit coupling a gap in r²SCAN+rVV10 is usually too narrow, unless the bands are inverted, so it needn't be nearer the real one than the gap without."], "caution": "Some of these results are doubtful; see the notes after them.", "values": {"magnetic_order": "antiferromagnetic", "kind_of_order_is_decided_in_this_method": true, "net_moment_μB_per_formula_unit": 0.0, "site_moments_μB": {"Tc": [2.18, -2.18]}, "with_spin_orbit": {"sizes_of_spin_moments_μB": {"Tc": 2.17}}, "without_it_on_the_same_k_points": {"sizes_of_spin_moments_μB": {"Tc": 2.18}}, "list_of_orders": [{"order": "the ground state's order (spins opposed in 2/3 of the Tc–Tc pairs at 7.05 Å and 2/3 at 7.79 Å)", "energy_meV_per_magnetic_atom": -24}, {"order": "spins opposed in 2/3 of the Tc–Tc pairs at 7.05 Å and 1/3 at 7.79 Å", "energy_meV_per_magnetic_atom": -21}, {"order": "spins opposed in none of the Tc–Tc pairs at 7.05 Å and all at 7.79 Å", "energy_meV_per_magnetic_atom": -9.4}, {"order": "parallel spins", "energy_meV_per_magnetic_atom": 0}]}, "structure": {"cell": {"a": 7.046, "c": 19.905}, "sites": [["Cu", "6c", 0, 0, 0.2615], ["Tc", "3a", 0, 0, 0], ["I", "18f", 0.0161, 0.3224, 0.081]], "relaxed_in": "r²SCAN+rVV10", "starting_structure": "a calculated one, made by putting other elements into a structure from the Materials Project or the Crystallography Open Database and relaxing it with the learned potential PET-OMat"}, "ground_state": {"method": "r²SCAN+rVV10", "program": "dft", "energy_above_hull_meV_per_atom": 27}, "notes_on_the_results": {"notes": ["By their coarse meshes of k-points, the list's energies can be several meV off.", "Spins are opposed in 2/3 of the Tc–Tc pairs at 7.05 Å and in 2/3 at 7.78 Å. The spins form alternating (012) layers, 5.2 Å apart. With its spins parallel, the net moment is 3.00 μB per formula unit, which counts the spin outside the spheres too.", "This is the lowest state found from nine collinear starts. The list's distances and energies, per Tc, are from rougher runs with fewer k-points, on the structure relaxed from parallel spins. With the two compared states relaxed and with the full k-points, this state lies 24 meV per Tc below parallel spins. The list leaves out the state without moments, which lies at +860.", "In its magnetic order, a distortion shifts atoms by up to 0.01 Å, which is averaged out in the structure that is given."]}}